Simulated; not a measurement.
{"formula": "Tc3NiP4", "space_group": "Pm", "property": "plasma frequency and Fermi velocity", "method": {"name": "r²SCAN", "program": "The DFT code and BoltzTraP2 26.3.1", "known_error": "In our tests on 28 metals, its plasma frequencies missed the measured ones by 13% in the median and were mostly too high, most of all in the magnets Fe and FeSn, at 1.7 and 2.6 times the measured."}, "notes": ["BoltzTraP2 interpolated the bands from 516 irreducible k-points. The sums over the Fermi surface are at 300 K, without spin–orbit coupling. The plasma frequency is Drude's, unscreened. All electrons are taken to have one mean free path λ, which isn't calculated. Correlations that make electrons heavier are left out."], "values": {"plasma_frequency_eV": 2.29, "rms_fermi_velocity_1e5_m_per_s": 3.38, "resistivity_times_mean_free_path_1e-16_ohm_m2": 34.0, "lowest_plasma_frequency_eV": 1.52, "highest_plasma_frequency_eV": 2.67, "resistivity_times_mean_free_path_along_best_axis_1e-16_ohm_m2": 27.1, "resistivity_times_mean_free_path_along_worst_axis_1e-16_ohm_m2": 63.3}, "structure": {"cell": {"a": 5.55, "b": 3.114, "c": 6.125, "beta": 89.76}, "sites": [["Tc", "1a", 0, 0, 0], ["Tc", "1a", 0.4991, 0, 0.8831], ["Tc", "1b", 0.0057, 0.5, 0.3957], ["Ni", "1b", 0.5024, 0.5, 0.4702], ["P", "1a", 0.3148, 0, 0.2588], ["P", "1a", 0.8115, 0, 0.6304], ["P", "1b", 0.1994, 0.5, 0.7493], ["P", "1b", 0.6988, 0.5, 0.1225]], "relaxed_in": "r²SCAN", "starting_structure": "a calculated one, made by putting other elements into a structure from the Materials Project or the Crystallography Open Database and relaxing it with the learned potential PET-OMat"}, "ground_state": {"method": "r²SCAN", "program": "dft", "energy_above_hull_meV_per_atom": 0, "magnetic_order": "none"}, "notes_on_the_results": {"notes": ["The plasma frequency is 2.67 eV along b, 2.50 at 11° from the normal to the ab plane and 1.52 at 11° from a, with a root mean square of 2.29. On their own k-mesh, these sums have 0.23 states per eV and atom at the Fermi level.", "The resistivity times λ is 27.1 × 10⁻¹⁶ Ω m² along b, 28.1 at 12° from the normal to the ab plane and 63.3 at 12° from a, with a harmonic mean of 34.0."]}, "run_times": {"this_property": ["r²SCAN single point with band energies, 3 runs (8 atoms, 420 k-points): from 17 s (bands at 186 k-points) to 21 s (bands at 320 k-points) on 16 vCPUs (Intel Xeon), summing to 58 s.", "BoltzTraP2, band interpolation and Boltzmann transport, 2 runs (8 atoms, 4 bands): 2 s (186 irreducible k-points) and 2 s (516 irreducible k-points) on 4 vCPUs (AMD EPYC).", "Together these used 16 vCPU-minutes."]}}